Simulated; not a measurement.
{"material": "amorphous SiO₂/largely crystalline HfO₂ with an oxide layer of 50% Al and 50% P", "family": "dipole layers between amorphous silica and largely crystalline hafnia", "design": {"dopant": "P", "codopant": "Al", "share": 50}, "added_cations_1e14_per_cm2": {"Al": 3.63, "P": 3.63}, "method": "Learned potentials made this structure. NEP89 quenched the two films, and PET-MAD relaxed them, and then, with every mass set to 25 u, melted the middle of the stack at 5000 K, held it at 3200 K for 4.5 ps, cooled it to 1400 K in 9 ps and then to 100 K, and relaxed it. r²SCAN at 500 eV (PAW, Γ point, dipole correction) then relaxed it for up to 12 steps, towards 0.12 eV/Å. Atoms tagged 0 stayed where the potentials put them, and those tagged 2 moved as one body. The undoped stacks' and crystalline oxides' values were calculated beforehand in the DFT code, with the same PAW files. A threshold shift is the vacuum step of a blank, which is the same stack with a layer of HfO₂, less this stack's. In trials with P alone, no chain of bonds joined the silica to the hafnia in 3 of 16 cells. The shift of such a cell is that of two separate faces with the oxide between them, and not of a bonded gate stack.", "check_against_measurements": "This method missed its check: for six elements, differences between mean shifts were 0.32 V off, where 0.25 was allowed and predicting no change gives 0.44. That supports a large change's direction, and not its size. The other quantities are unchecked. Measured with Al alone, in other stacks: +40 mV for each 10¹⁴/cm² (Suarez-Segovia et al., IEEE Electron Device Letters), and +0.12 V for 0.56 nm of its oxide (Zheng et al., IEEE Transactions on Electron Devices, 2022). No measured shift was compared for P.", "limits": "There is no silicon channel, gate metal or fixed charge, and the layer was put at the interface by hand. The potentials have no explicit long-range electrostatics. PET-MAD's energies favour large dipoles more than r²SCAN's do, so it probably exaggerates differences between layers. The slab's free faces can set its gap. The melt's height is fixed by an assumed volume for each oxide, which the added thickness mostly repeats.", "note": "This is one small glass. Its step scatters from glass to glass by 0.6 to 1.2 V, depending on the layer, so only the mean of many is a prediction. A state's shares are as the DFT code divides it among the atoms, and another division would give other shares.", "zero_of_the_shifts": "The blank only adds HfO₂ to HfO₂, which should shift nothing, yet its vacuum step lies 0.26 ± 0.05 V from that of the stack with no layer, for an unknown cause. So the zero of these shifts is unsure by about that much, and those from the blank were mostly more negative than the measured ones. This layer's mean shift is negative from the blank and positive from the stack with no layer, so the calculation doesn't show which way it moves a threshold.", "threshold_shift_of_all_cells_V": {"mean": -0.025, "standard_error": 0.11, "cells": 124, "mean_from_the_stack_with_no_layer": 0.246}, "r2SCAN": {"vacuum_step_hafnia_less_silica_eV": -1.72, "slab_gap_eV": 4.264, "highest_filled_state_shares": {"Si": 0.04, "O": 0.95, "Hf": 0.0, "Al": 0.01, "P": 0.0}, "lowest_empty_state_shares": {"Si": 0.01, "O": 0.47, "Hf": 0.5, "Al": 0.01, "P": 0.02}, "threshold_shift_V": -0.302, "largest_force_left_eV_per_angstrom": 0.087, "dopants": {"Al": {"effective_coordination_number": 4.15, "oxygen_bond_angstrom": 1.779, "share_of_its_oxygens_on_Si": 0.33, "share_of_its_oxygens_on_Hf": 0.53}, "P": {"effective_coordination_number": 3.89, "oxygen_bond_angstrom": 1.539, "share_of_its_oxygens_on_Si": 0.38, "share_of_its_oxygens_on_Hf": 0.44}}, "Si_O_Si_bridges": 42, "oxygens_on_one_Si": 12, "O_O_bonds": 0}, "structure_from_the_learned_potentials": {"cell_angstrom": [10.5, 10.5, 29.0], "elements": "Si O Si O Si O Si Si O O O Si O Si O O O Si O O O O Si O Si O O O O Si O O O O O O Si Si Si Si Si O O O O O Si O O O O O O O O O Si O O O Si Si O O O Si O Si O O Si Si O O Hf Hf O O Hf O Hf O O O O Hf Hf O Hf O Hf O O Hf O O O O O Hf O Hf O O O O Hf O O O O Hf O O Hf O O Hf Hf O O Hf O Hf Hf O Hf O O O Hf O O O Hf O O O O O O Hf Hf O O Al P O O O P O O O O P O O P O O Al O O O O Al Al", "tags": "010100001111110111111101100110010010111010000111100000100001010011010010121221122121122112221112211121211111221211112211122212121221221222121222111111111111111111111111", "positions_angstrom": [[3.743, 9.258, 7.099], [4.445, 3.198, 11.195], [0.996, 9.025, 6.258], [4.701, 0.99, 10.445], [5.669, 6.847, 7.265], [3.729, 0.395, 7.313], [1.188, 6.043, 5.938], [9.689, 3.949, 5.707], [8.11, 9.671, 12.29], [1.936, 8.7, 12.36], [8.723, 4.283, 12.061], [8.714, 1.46, 9.114], [1.102, 7.693, 10.128], [1.462, 3.685, 10.505], [6.398, 7.084, 8.69], [3.016, 4.901, 13.618], [5.109, 1.162, 13.104], [4.252, 6.024, 13.912], [0.414, 4.54, 9.649], [8.97, 0.4, 10.269], [7.534, 7.593, 13.602], [2.39, 2.649, 9.666], [3.985, 4.706, 6.06], [8.981, 1.652, 12.741], [3.649, 1.006, 13.875], [5.349, 4.508, 5.134], [6.988, 3.467, 6.968], [8.736, 2.94, 9.764], [2.639, 0.756, 12.607], [10.188, 5.199, 8.372], [9.614, 4.097, 7.334], [0.177, 10.415, 12.121], [8.946, 6.193, 8.657], [3.477, 3.138, 6.298], [0.821, 3.132, 11.832], [4.702, 2.614, 8.38], [5.366, 1.895, 11.686], [8.243, 8.06, 12.249], [3.999, 2.362, 9.831], [4.295, 1.884, 6.995], [7.808, 3.683, 10.894], [2.595, 9.152, 5.95], [4.532, 5.652, 7.31], [8.241, 4.316, 5.001], [0.747, 9.041, 7.868], [9.842, 7.732, 12.241], [0.836, 7.688, 11.741], [7.718, 7.376, 10.873], [9.119, 7.551, 16.256], [8.18, 1.117, 5.963], [0.695, 7.567, 5.591], [9.844, 1.242, 7.973], [0.072, 10.287, 5.769], [0.232, 5.026, 5.121], [1.906, 10.162, 10.171], [2.716, 5.594, 5.534], [6.854, 4.629, 5.816], [5.634, 1.477, 6.183], [7.288, 1.22, 8.374], [6.834, 2.477, 11.421], [9.772, 1.103, 6.321], [9.141, 0.343, 11.882], [5.046, 8.304, 6.762], [3.22, 8.6, 8.492], [7.078, 4.928, 10.124], [7.569, 6.388, 9.593], [6.85, 6.189, 6.326], [1.74, 8.882, 9.161], [0.929, 5.877, 7.549], [10.278, 2.436, 5.523], [1.722, 10.229, 11.805], [7.044, 1.832, 6.878], [4.186, 9.774, 17.905], [3.099, 3.012, 21.986], [5.29, 1.044, 18.646], [1.85, 6.504, 23.572], [5.953, 4.759, 23.996], [1.515, 7.878, 19.218], [10.403, 1.178, 18.256], [0.704, 4.755, 23.999], [1.851, 3.007, 23.572], [4.138, 1.547, 20.181], [8.348, 3.006, 21.986], [6.351, 2.826, 18.415], [9.23, 2.925, 18.555], [9.762, 8.254, 22.468], [7.1, 3.007, 23.573], [4.45, 7.999, 20.152], [2.957, 3.219, 19.904], [0.706, 8.255, 23.992], [4.513, 8.259, 22.468], [5.627, 10.008, 22.183], [4.338, 4.919, 20.295], [5.694, 4.677, 18.617], [10.37, 3.476, 14.419], [0.705, 1.257, 23.995], [8.347, 6.51, 21.986], [9.464, 1.075, 20.205], [7.533, 5.665, 15.513], [5.605, 8.384, 18.154], [3.146, 4.76, 23.944], [8.296, 6.483, 19.89], [0.376, 6.503, 22.183], [7.313, 5.894, 18.045], [6.679, 10.11, 18.296], [9.469, 9.85, 18.266], [8.108, 9.862, 19.866], [9.404, 8.208, 20.36], [0.378, 3.007, 22.182], [3.097, 10.006, 21.984], [9.853, 4.464, 16.642], [9.763, 4.755, 22.469], [1.808, 4.991, 19.68], [6.999, 4.665, 20.174], [3.348, 3.34, 16.277], [1.336, 10.311, 17.411], [8.397, 1.26, 23.944], [1.849, 10.005, 23.569], [0.302, 8.361, 17.795], [1.243, 2.499, 19.125], [6.279, 8.049, 16.358], [9.763, 1.257, 22.468], [5.955, 1.257, 23.998], [7.099, 6.508, 23.571], [7.863, 2.781, 19.992], [3.147, 8.257, 23.943], [2.974, 6.759, 19.914], [3.147, 1.259, 23.937], [6.842, 1.083, 20.218], [8.394, 4.758, 23.941], [4.513, 4.758, 22.469], [9.572, 4.759, 20.376], [8.398, 8.258, 23.944], [8.347, 10.008, 21.987], [0.142, 4.399, 18.778], [5.626, 3.007, 22.184], [3.098, 6.507, 21.986], [5.956, 8.26, 23.995], [7.007, 3.28, 14.791], [0.374, 10.006, 22.182], [7.019, 8.037, 19.635], [4.515, 1.257, 22.467], [7.101, 10.007, 23.573], [5.626, 6.509, 22.181], [3.443, 2.465, 14.548], [7.576, 7.581, 15.314], [6.456, 4.573, 15.159], [3.882, 6.621, 12.388], [5.676, 5.328, 13.964], [3.873, 6.966, 15.175], [2.998, 6.705, 16.484], [1.324, 3.052, 16.478], [1.894, 7.742, 16.5], [9.86, 6.334, 18.341], [3.924, 6.806, 17.756], [10.391, 3.167, 15.884], [3.792, 1.579, 17.17], [3.852, 3.806, 18.215], [2.666, 5.608, 12.264], [1.3, 6.255, 12.445], [2.628, 4.867, 10.959], [8.742, 5.926, 16.904], [9.748, 1.861, 16.34], [5.338, 4.54, 16.281], [2.467, 5.303, 16.372], [3.389, 10.401, 15.028], [3.033, 10.494, 16.756], [9.828, 3.142, 12.768]]}, "structure_after_r2SCAN": {"cell_angstrom": [10.5, 10.5, 29.0], "elements": "Si O Si O Si O Si Si O O O Si O Si O O O Si O O O O Si O Si O O O O Si O O O O O O Si Si Si Si Si O O O O O Si O O O O O O O O O Si O O O Si Si O O O Si O Si O O Si Si O O Hf Hf O O Hf O Hf O O O O Hf Hf O Hf O Hf O O Hf O O O O O Hf O Hf O O O O Hf O O O O Hf O O Hf O O Hf Hf O O Hf O Hf Hf O Hf O O O Hf O O O Hf O O O O O O Hf Hf O O Al P O O O P O O O O P O O P O O Al O O O O Al Al", "tags": "010100001111110111111101100110010010111010000111100000100001010011010010121221122121122112221112211121211111221211112211122212121221221222121222111111111111111111111111", "positions_angstrom": [[3.743, 9.258, 7.099], [4.438, 3.036, 11.206], [0.996, 9.025, 6.258], [4.761, 0.89, 10.314], [5.669, 6.847, 7.265], [3.729, 0.395, 7.313], [1.188, 6.043, 5.938], [9.689, 3.949, 5.707], [8.24, 9.571, 12.302], [2.022, 8.628, 12.315], [8.774, 4.233, 12.034], [8.719, 1.433, 9.114], [1.184, 7.61, 10.087], [1.494, 3.628, 10.416], [6.398, 7.084, 8.69], [3.245, 4.718, 13.432], [5.291, 0.904, 12.934], [4.52, 5.805, 13.708], [0.435, 4.526, 9.626], [8.998, 0.356, 10.256], [7.669, 7.428, 13.523], [2.395, 2.551, 9.599], [3.985, 4.706, 6.06], [9.014, 1.602, 12.682], [3.86, 0.798, 13.745], [5.349, 4.508, 5.134], [6.988, 3.467, 6.968], [8.779, 2.92, 9.742], [2.757, 0.651, 12.544], [10.188, 5.199, 8.372], [9.614, 4.097, 7.334], [0.247, 10.368, 12.147], [8.946, 6.193, 8.657], [3.477, 3.138, 6.298], [0.874, 3.065, 11.742], [4.702, 2.614, 8.38], [5.445, 1.753, 11.57], [8.372, 7.968, 12.201], [3.998, 2.27, 9.803], [4.295, 1.884, 6.995], [7.845, 3.662, 10.861], [2.595, 9.152, 5.95], [4.532, 5.652, 7.31], [8.241, 4.316, 5.001], [0.747, 9.041, 7.868], [9.963, 7.591, 12.183], [0.964, 7.574, 11.704], [7.782, 7.37, 10.826], [9.402, 7.3, 16.096], [8.18, 1.117, 5.963], [0.695, 7.567, 5.591], [9.844, 1.242, 7.973], [0.072, 10.287, 5.769], [0.232, 5.026, 5.121], [1.889, 10.123, 10.148], [2.716, 5.594, 5.534], [6.854, 4.629, 5.816], [5.634, 1.477, 6.183], [7.288, 1.22, 8.374], [6.869, 2.442, 11.339], [9.772, 1.103, 6.321], [9.213, 0.276, 11.864], [5.046, 8.304, 6.762], [3.22, 8.6, 8.492], [7.099, 4.914, 10.119], [7.574, 6.375, 9.572], [6.85, 6.189, 6.326], [1.745, 8.847, 9.143], [0.929, 5.877, 7.549], [10.278, 2.436, 5.523], [1.777, 10.158, 11.78], [7.044, 1.832, 6.878], [4.475, 9.543, 17.743], [3.392, 2.726, 21.801], [5.604, 0.795, 18.458], [2.143, 6.218, 23.387], [6.246, 4.473, 23.811], [1.818, 7.58, 19.018], [10.711, 0.9, 18.079], [0.996, 4.469, 23.814], [2.144, 2.721, 23.387], [4.458, 1.277, 19.996], [8.641, 2.72, 21.801], [6.667, 2.571, 18.227], [9.54, 2.637, 18.373], [10.055, 7.969, 22.283], [7.393, 2.721, 23.388], [4.735, 7.706, 19.976], [3.26, 2.932, 19.725], [0.999, 7.969, 23.808], [4.806, 7.973, 22.283], [5.92, 9.722, 21.998], [4.631, 4.636, 20.129], [6.01, 4.411, 18.454], [10.617, 3.282, 14.281], [0.998, 0.971, 23.81], [8.64, 6.224, 21.801], [9.773, 0.795, 20.031], [7.804, 5.437, 15.335], [5.867, 8.129, 18.044], [3.439, 4.474, 23.759], [8.609, 6.21, 19.708], [0.669, 6.217, 21.998], [7.646, 5.582, 17.876], [6.969, 9.835, 18.148], [9.769, 9.575, 18.088], [8.412, 9.586, 19.686], [9.712, 7.926, 20.175], [0.671, 2.721, 21.997], [3.39, 9.72, 21.8], [10.119, 4.199, 16.494], [10.056, 4.469, 22.284], [2.101, 4.701, 19.503], [7.284, 4.394, 20.017], [3.635, 3.124, 16.132], [1.636, 10.06, 17.246], [8.69, 0.974, 23.759], [2.142, 9.719, 23.384], [0.598, 8.088, 17.608], [1.554, 2.214, 18.948], [6.54, 7.767, 16.267], [10.056, 0.972, 22.283], [6.248, 0.971, 23.813], [7.392, 6.222, 23.386], [8.169, 2.518, 19.809], [3.44, 7.971, 23.758], [3.263, 6.456, 19.732], [3.44, 0.973, 23.752], [7.152, 0.824, 20.038], [8.687, 4.472, 23.756], [4.806, 4.472, 22.284], [9.864, 4.466, 20.185], [8.691, 7.972, 23.759], [8.64, 9.723, 21.802], [0.443, 4.122, 18.592], [5.919, 2.722, 21.999], [3.39, 6.222, 21.801], [6.248, 7.974, 23.81], [7.299, 3.06, 14.614], [0.667, 9.72, 21.997], [7.327, 7.753, 19.463], [4.808, 0.971, 22.282], [7.394, 9.721, 23.388], [5.919, 6.223, 21.996], [3.732, 2.268, 14.411], [7.829, 7.359, 15.216], [6.73, 4.349, 14.968], [4.101, 6.46, 12.22], [5.935, 5.08, 13.761], [4.181, 6.725, 14.999], [3.296, 6.474, 16.298], [1.602, 2.824, 16.319], [2.203, 7.522, 16.302], [10.174, 6.068, 18.161], [4.214, 6.562, 17.572], [10.669, 2.917, 15.725], [4.075, 1.35, 17.012], [4.16, 3.565, 18.052], [2.847, 5.486, 12.128], [1.51, 6.166, 12.397], [2.714, 4.791, 10.804], [9.044, 5.661, 16.724], [10.053, 1.592, 16.148], [5.619, 4.302, 16.089], [2.75, 5.078, 16.197], [3.637, 10.18, 14.88], [3.32, 10.264, 16.608], [9.893, 3.069, 12.687]]}, "run_times": ["melt and quench of 2 cells with the learned potential PET-MAD, 64 runs (168 atoms): 2,604 to 7,128 s each on 4 vCPUs (AMD EPYC, Intel Xeon).", "r²SCAN relaxation, 127 runs (168 atoms): 114 to 1,436 s each on 16 vCPUs (AMD EPYC, Intel Xeon).", "HSE06 single point, 4 runs (168 atoms): 409 to 771 s each on 16 vCPUs (AMD EPYC, Intel Xeon)."]}